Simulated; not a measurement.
{"property": "binding of a point defect to a dislocation", "host": "InP", "host_structure": "zinc-blende", "dislocation": "90° Shockley partial", "burgers_vector": "1/6⟨112⟩, 2.41 Å long", "line": "⟨110⟩", "glide_plane": "{111}", "core": "In core", "form": "glide set, with the double-period reconstruction", "defect": "Au in place of In", "series": ["Substitutes for In, and its vacancy, at the 90° Shockley partial (In core; double period) in InP, by defect", "Au in place of In at the dislocations of InP, by dislocation"], "definition": "The defect's energy in the perfect crystal less that at its best place found at the core, each over the same cell without it, so that a positive value means attraction. The defect is defined by the atoms added and removed, and may take any shape. The main value has the Fermi level 64% of the way up each method's own gap, which is about as near to the middle as the clean cores stay neutral in HSE06, and on each side the charge that HSE06 makes stable there, among those found. The cores' own bands keep their filling.", "cell": "A periodic cell of 576 atoms, 16.7 Å long along the line, has two straight dislocations of opposite sign, joined by a ribbon of intrinsic stacking fault. Each lies 20 Å from the nearest other, and the cell was strained to cancel its mean stress, except along the line. The two cores are chemically unlike, and can carry opposite charges, which shifts each one's electrostatic potential. One dislocation takes the defect.", "method": "Plane-wave PAW DFT in our DFT code, at 0 K, with no vibrations or spin–orbit coupling. Every run has a cutoff of 330 eV (the middle of its fade, and below the program's default for many elements) and Gaussian smearing of 0.01 eV. r²SCAN relaxed the structures, at its own lattice. The values in HSE06 and a dielectric-dependent r²SCAN hybrid (10.3% exact exchange, which is 1/ε∞ in r²SCAN) are single points on those. Each supercell's energy follows our DFT code's search for lower electronic states, magnetic ones included. The reference is a perfect supercell of 576 atoms with the same length along the line. Forces are under 0.02 eV/Å, at the k-point (¼, ¼, ¼). Charged cells have Kumagai and Oba's correction, with r²SCAN's static permittivity (a mean of 12.7), and the two cells are aligned by the potential at the atoms farthest from the cores. A charge counts only where our own test finds its carriers bound to the defect, and not spread through the cell or along a core. A carrier that only a hybrid's own relaxation would trap is missed.", "search": "At the core the learned potential PET-MAD made 64 relaxations, from unlike sites and from random leaps. At each charge of the main search another learned potential relaxed 44 starts. DFT relaxed 38 structures: the lowest of those and some sites picked for their strain or bonding, and at other charges its own lowest and some with a bond opened, and some for their likeness to the crystal's best. The perfect crystal was searched likewise, with 9 in DFT.", "known_errors": "This kind of calculation missed its small check against measurements. In Si, r²SCAN binds neutral O 44% and neutral B 90% more strongly than measured, and neutral Au 53% more weakly, though measurements average over sites. A weaker check of sites, mostly against images of nitride alloys, passed with 9 of 10: in eight cases in GaN, AlN and diamond (four from one experiment) r²SCAN puts the solute on the observed side of the core, as its size alone would, and in GaN it picks the dislocation that gathers more Al, but not the one that gathers more Mg. Binding energies in other hosts, and the charge levels, are unchecked. In 15 repeats, a cell with 1.8 times the atoms changed r²SCAN's binding by 0.025 eV (3%) on average, and by up to 0.08 eV (20%) for a charged dopant in GaAs. In 5, a longer line changed it by 0.016 eV (1%) on average. In 29 random cases, two searches from different seeds, one twice as wide and neither with exchanges of atoms, gave main values within 0.05 eV in 25. For a vacancy and an interstitial in SiC they differed by 0.6 and 0.7 eV (19 and 66%). In 6 cases the energy at some charge differed by over 0.1 eV, so the other charges and the levels are less sure. On 67 bindings in 14 semiconductors, r²SCAN in VASP differed by 0.024 eV (2%) on average, and at most by 0.18 eV (43%), for Cu in InP. That leaves out five in which VASP ended in another spin state, and those in which it gave no value. In 58 tests of r²SCAN, PBEsol and RPBE on small cells, these settings gave forces within 0.5% of those at 600 eV with the default cores.", "doubts": ["A charged defect's binding here includes the electrostatic potential of a charged line, which depends on the distance to the other core, and in a real crystal on its screening."], "charge": {"at_the_core": 2, "in_the_perfect_crystal": -2}, "binding_energy_eV": {"r²SCAN": 1.42, "HSE06": 1.63, "dielectric-dependent r²SCAN hybrid": 1.3}, "agreement": "All find attraction. They span 0.33 eV, or 23% of their mean size.", "by_charge": {"+3": {"r²SCAN at the core": "3 P at 2.32–2.76 Å, 1.0 μB, but not stable while the clean core is neutral, so the core itself may hold these carriers", "r²SCAN in the perfect crystal": "leaves holes in a band"}, "+2": {"r²SCAN at the core": "2 P at 2.30–2.35 Å, 0.0 μB", "r²SCAN in the perfect crystal": "4 P at 2.43–2.44 Å, 0.0 μB, and metastable, as freeing carriers to a band gains 0.10 eV"}, "+1": {"r²SCAN at the core": "3 P + 1 In at 2.36–2.85 Å, 1.0 μB", "r²SCAN in the perfect crystal": "4 P at 2.43–2.45 Å, 3.0 μB", "binding_eV": {"r²SCAN": 2.32, "HSE06": 2.76}}, "0": {"r²SCAN at the core": "3 P + 1 In at 2.35–2.88 Å, 0.0 μB", "r²SCAN in the perfect crystal": "4 P at 2.44–2.45 Å, 0.0 μB", "binding_eV": {"r²SCAN": 1.84, "HSE06": 2.1}}, "−1": {"r²SCAN at the core": "4 P at 2.43–2.53 Å, 1.0 μB, and metastable, as freeing carriers to a band gains 0.87 eV", "r²SCAN in the perfect crystal": "4 P at 2.45 Å, 1.0 μB"}, "−2": {"r²SCAN at the core": "4 P at 2.46–2.56 Å, 0.0 μB, and metastable, as freeing carriers to a band gains 0.89 eV", "r²SCAN in the perfect crystal": "4 P at 2.44–2.45 Å, 0.0 μB"}}, "charge_levels": {"about": "Transitions between the charges that count, in eV above the perfect crystal's valence edge, so with no shallow, hydrogen-like ones. HSE06 has only the charges that r²SCAN makes stable, or nearly so, in or near its gap, at the core or in the crystal. The core's are given only within the window in which the clean core stays neutral, as judged by the clean array's bands and by opening a bond to trap two carriers.", "r²SCAN": {"crystal's_gap": 1.03, "in_the_perfect_crystal": {"+1/0": 0.04, "0/−1": 0.31, "−1/−2": 0.67}, "window": [0.54, 1.03], "at_the_core": {"+2/0": 0.62}, "binding_eV_with_the_Fermi_level_at_the_window's_ends": [1.76, 0.76]}, "HSE06": {"crystal's_gap": 1.36, "in_the_perfect_crystal": {"+1/0": 0.08, "0/−1": 0.42, "−1/−2": 0.83}, "window": [0.82, 1.35], "at_the_core": {"+2/0": 0.88}, "binding_eV_with_the_Fermi_level_at_the_window's_ends": [1.82, 0.64]}}, "by_place": {"about": "r²SCAN's binding at each unlike place that it relaxed, with the charge 0 there and in the perfect crystal. It leaves out 1 where the defect didn't hold that charge or the other dislocation changed, which may be lower.", "columns": ["x from the core's middle (Å)", "y", "the clean site's volume (% over the crystal's)", "nearest atoms", "binding (eV)"], "rows": [[3.1, 1.2, 8.8, "3 P + 1 In at 2.35–2.88 Å", 1.84], [-3.6, 1.2, 7.6, "3 P + 1 In at 2.36–2.86 Å", 1.82], [-0.7, 0.9, 4.5, "3 P + 1 In at 2.35–2.91 Å", 1.69], [0.1, 0.9, 4.7, "3 P + 1 In at 2.36–2.93 Å", 1.67], [-0.4, -2.6, 6.3, "4 P at 2.45–2.54 Å", 0.72], [-1.3, 4.3, -4.2, "4 P at 2.41–2.48 Å", 0.66]]}, "structures_in_r²SCAN": {"about": "Of the main states. Atoms are given in Å from the guest, with z along the line, and at the core y normal to {111}. The crystal's nearest neighbours are 2.56 Å apart. A Löwdin charge depends on its basis, and suits only a comparison of the two places.", "clean_core": {"period_ang": 8.35, "in_8.35_ang_of_line": {"rings_of_3_4_5_or_7_atoms": {"5": 4, "7": 8}, "atoms_without_their_four_usual_neighbours": {"In bonded to 1 In and 3 P": 4}}, "shortest_and_longest_bonds_ang": {"In–P": [2.5, 2.69], "In–In": [2.79, 2.79]}, "least_and_greatest_bond_angle_deg": [94, 139]}, "at_the_core": {"ang_from_the_core's_middle": 1.5, "side": "the extra half-plane's (compressed)", "clean_site's_Voronoi_volume_percent_over_the_crystal's": 4.5, "clean_site's_neighbours": {"In": 1, "P": 3}, "electron's_potential_energy_at_the_clean_site_over_the_far_atoms'_eV": 0.6, "nearest_atoms": "2 P at 2.30–2.35 Å", "ang_off_its_site": 0.55, "host_atoms_that_moved_over_0.3_bonds": 1, "Lowdin_charge_e": 0.56, "moment_added_to_the_cell_muB": 0.0, "charge_correction_eV": 0.21, "atoms": ["Au 0.00 0.00 0.00", "P 0.77 -1.43 -1.63", "P 0.16 2.18 0.87", "In -2.65 -0.32 -1.11", "P 0.00 -1.23 2.75", "In -0.81 3.07 -1.28", "In 3.27 -0.55 -1.25", "In -2.56 -0.51 2.98", "In 2.57 2.93 0.81", "P 0.29 2.10 -3.37", "P -3.17 2.16 -1.25", "In 0.85 -0.34 -4.02", "P -3.78 -1.39 0.92", "In 0.43 -3.94 -1.27", "In -0.89 3.02 2.99", "P 3.71 1.99 -1.25"]}, "in_the_perfect_crystal": {"nearest_atoms": "4 P at 2.44–2.45 Å", "ang_off_its_site": 0.01, "host_atoms_that_moved_over_0.3_bonds": 0, "Lowdin_charge_e": 0.66, "moment_added_to_the_cell_muB": 0.0, "charge_correction_eV": 0.22, "atoms": ["Au 0.00 0.00 0.00", "P 0.01 2.44 0.00", "P -2.30 -0.82 0.00", "P 1.15 -0.82 1.99", "P 1.15 -0.82 -2.00", "In -1.16 3.38 -2.03", "In -1.16 3.38 2.02", "In -3.57 -0.04 -2.03", "In -3.58 -0.04 2.02", "In 3.54 -0.04 2.09", "In 0.05 -0.04 4.11", "In 2.34 3.38 0.00", "In 1.21 -3.33 2.09", "In -2.41 -3.34 0.00", "In 3.54 -0.04 -2.10", "In 0.05 -0.04 -4.12", "In 1.21 -3.33 -2.10"]}}, "run_times": ["r²SCAN relaxation of the host alone in the dipole's cell, with a search for lower electronic states, in our DFT code (576 atoms): 53 s on one H100.", "a search of a defect's sites and shapes, with the learned potential PET-MAD, 2 runs (576 atoms): 163 to 218 s each on 16 vCPUs (AMD EPYC, Intel Xeon).", "r²SCAN relaxation of the defect in the dipole's cell, with a search for lower electronic states, in our DFT code, 38 runs (576 atoms): 66 to 350 s each on one H100.", "relaxations with a learned potential, and not DFT, 12 runs (576 atoms): 3 to 14 s each on one shared H100.", "r²SCAN relaxation of the host after the guest has left, in the dipole's cell, with a search for lower electronic states, in our DFT code (576 atoms): 89 s on one H100.", "HSE06 single point of the defect in the dipole's cell, with a search for lower electronic states, in our DFT code, 5 runs (576 atoms): 122 to 138 s each on one H100.", "HSE06 single point of the host alone in the dipole's cell, with a search for lower electronic states, in our DFT code (576 atoms): 114 s on one H100.", "r²SCAN relaxation of carriers that the clean core traps, in the dipole's cell, with a search for lower electronic states, in our DFT code (576 atoms): 54 s on one H100.", "HSE06 single point of carriers that the clean core traps, in the dipole's cell, with a search for lower electronic states, in our DFT code (576 atoms): 113 s on one H200.", "r²SCAN relaxation of carriers that the clean core traps, in the dipole's cell, with a search for lower electronic states, in our DFT code (576 atoms): 85 s on one H200.", "dielectric-dependent r²SCAN hybrid single point of the defect in the dipole's cell, with a search for lower electronic states, in our DFT code (576 atoms): 171 s on one H100.", "dielectric-dependent r²SCAN hybrid single point of the host alone in the dipole's cell, with a search for lower electronic states, in our DFT code (576 atoms): 139 s on one H200.", "r²SCAN relaxation of the host alone in the perfect supercell, with a search for lower electronic states, in our DFT code (576 atoms): 46 s on one H100.", "r²SCAN relaxation of the defect in the perfect supercell, with a search for lower electronic states, in our DFT code, 9 runs (576 atoms): 68 to 383 s each on one H100.", "HSE06 single point of the defect in the perfect supercell, with a search for lower electronic states, in our DFT code, 5 runs (576 atoms): 136 to 1,619 s each on one H100.", "HSE06 single point of the host alone in the perfect supercell, with a search for lower electronic states, in our DFT code (576 atoms): 111 s on one H200.", "dielectric-dependent r²SCAN hybrid single point of the defect in the perfect supercell, with a search for lower electronic states, in our DFT code (576 atoms): 168 s on one H100.", "dielectric-dependent r²SCAN hybrid single point of the host alone in the perfect supercell, with a search for lower electronic states, in our DFT code (576 atoms): 148 s on one H200."]}